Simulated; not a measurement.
{"material": "amorphous SiO₂/largely crystalline HfO₂ with an oxide layer of Sc", "family": "dipole layers between amorphous silica and largely crystalline hafnia", "design": {"dopant": "Sc", "codopant": null, "share": 50}, "added_cations_1e14_per_cm2": {"Sc": 7.26}, "method": "Learned potentials made this structure. NEP89 quenched the two films, and PET-MAD relaxed them, and then, with every mass set to 25 u, melted the middle of the stack at 5000 K, held it at 3200 K for 4.5 ps, cooled it to 1400 K in 9 ps and then to 100 K, and relaxed it. r²SCAN at 500 eV (PAW, Γ point, dipole correction) then relaxed it for up to 12 steps, towards 0.12 eV/Å. Atoms tagged 0 stayed where the potentials put them, and those tagged 2 moved as one body. The undoped stacks' and crystalline oxides' values were calculated beforehand in the DFT code, with the same PAW files. A threshold shift is the vacuum step of a blank, which is the same stack with a layer of HfO₂, less this stack's.", "check_against_measurements": "This method missed its check: for six elements, differences between mean shifts were 0.32 V off, where 0.25 was allowed and predicting no change gives 0.44. That supports a large change's direction, and not its size. The other quantities are unchecked. Measured with Sc alone, in other stacks: −0.05 V for a whole film of its oxide, with fixed charge taken out (Adachi et al., ECS Transactions 11(4), 157, 2007).", "limits": "There is no silicon channel, gate metal or fixed charge, and the layer was put at the interface by hand. The potentials have no explicit long-range electrostatics. PET-MAD's energies favour large dipoles more than r²SCAN's do, so it probably exaggerates differences between layers. The slab's free faces can set its gap. The melt's height is fixed by an assumed volume for each oxide, which the added thickness mostly repeats.", "note": "This is one small glass. Its step scatters from glass to glass by 0.6 to 1.2 V, depending on the layer, so only the mean of many is a prediction. A state's shares are as the DFT code divides it among the atoms, and another division would give other shares.", "zero_of_the_shifts": "The blank only adds HfO₂ to HfO₂, which should shift nothing, yet its vacuum step lies 0.26 ± 0.05 V from that of the stack with no layer, for an unknown cause. So the zero of these shifts is unsure by about that much, and those from the blank were mostly more negative than the measured ones. This layer's mean shift is negative from the blank and positive from the stack with no layer, so the calculation doesn't show which way it moves a threshold.", "threshold_shift_of_all_cells_V": {"mean": -0.062, "standard_error": 0.065, "cells": 127, "mean_from_the_stack_with_no_layer": 0.209}, "r2SCAN": {"vacuum_step_hafnia_less_silica_eV": -0.726, "slab_gap_eV": 4.289, "highest_filled_state_shares": {"O": 0.94, "Si": 0.0, "Hf": 0.05, "Sc": 0.01}, "lowest_empty_state_shares": {"O": 0.37, "Si": 0.0, "Hf": 0.48, "Sc": 0.15}, "threshold_shift_V": -0.692, "largest_force_left_eV_per_angstrom": 0.111, "dopants": {"Sc": {"effective_coordination_number": 4.92, "oxygen_bond_angstrom": 2.097, "share_of_its_oxygens_on_Si": 0.44, "share_of_its_oxygens_on_Hf": 0.59}}, "Si_O_Si_bridges": 42, "oxygens_on_one_Si": 12, "O_O_bonds": 0}, "structure_from_the_learned_potentials": {"cell_angstrom": [10.5, 10.5, 29.0], "elements": "O O O O O O Si O O O O O Si Si O O Si O O Si O O Si Si O O O Si O Si Si O O O O O Si O O O Si O O Si Si Si O Si Si Si Si Si O O Si Si O O O O O Si O O Si O O O O O O O Hf O Hf Hf O Hf Hf Hf O Hf O O O O O O O Hf Hf O Hf Hf O O O O Hf O O O Hf O O O O Hf O O O O O Hf O O O Hf Hf Hf O Hf O O O Hf Hf O O O O O O O O O O Hf Hf O O O Hf O O O Sc O Sc O Sc O O Sc O Sc O O O Sc Sc O Sc O", "tags": "11011101000011110100001111110101011001101010001011111001111110011000000121112121222212212121211121221121211211122111211112222122112212222121112211111111111111111111", "positions_angstrom": [[6.516, 2.76, 12.069], [2.356, 9.741, 10.147], [5.738, 10.232, 6.429], [6.86, 6.911, 18.207], [2.384, 5.643, 13.159], [4.375, 0.627, 10.902], [6.43, 6.566, 7.657], [1.373, 7.998, 11.994], [1.25, 0.537, 7.542], [0.655, 1.933, 5.422], [3.642, 8.702, 6.867], [6.142, 5.999, 9.179], [5.419, 2.74, 13.286], [5.027, 6.652, 10.175], [10.062, 1.345, 9.219], [8.808, 2.532, 15.294], [0.728, 7.141, 8.058], [2.244, 1.789, 9.612], [9.621, 7.134, 5.512], [8.644, 1.46, 8.396], [10.139, 5.967, 7.816], [3.02, 0.403, 5.749], [3.856, 5.35, 12.662], [8.735, 0.961, 14.906], [8.411, 7.799, 16.203], [8.765, 1.47, 11.774], [0.478, 5.371, 11.284], [10.144, 4.372, 12.273], [0.461, 9.756, 5.316], [6.476, 8.581, 12.276], [0.999, 1.764, 8.579], [4.187, 5.621, 11.094], [2.16, 6.698, 7.406], [0.935, 7.328, 9.62], [5.772, 2.998, 14.863], [4.944, 6.432, 6.943], [1.363, 0.512, 5.926], [7.768, 2.376, 9.531], [7.424, 0.25, 14.335], [7.773, 0.113, 8.17], [3.288, 0.513, 9.706], [8.379, 9.39, 6.0], [6.867, 5.497, 14.953], [7.14, 9.61, 7.057], [4.124, 10.233, 6.806], [3.674, 7.267, 7.578], [4.251, 3.814, 12.967], [10.28, 2.947, 6.406], [0.372, 6.977, 11.072], [5.405, 6.171, 15.097], [1.728, 9.548, 11.629], [7.881, 2.68, 11.149], [0.378, 2.855, 12.425], [0.056, 8.493, 7.463], [9.87, 8.713, 6.01], [4.282, 0.112, 12.458], [7.555, 9.54, 11.606], [2.749, 10.126, 12.736], [5.196, 9.37, 12.897], [10.01, 0.686, 13.887], [8.72, 4.038, 11.519], [9.252, 5.818, 6.459], [8.962, 2.128, 6.944], [5.829, 7.595, 11.182], [10.227, 1.366, 12.414], [9.746, 4.379, 5.816], [3.961, 7.389, 9.173], [6.796, 8.162, 7.72], [7.65, 5.815, 6.865], [4.055, 0.388, 8.3], [0.745, 3.134, 7.722], [9.426, 7.523, 11.432], [5.212, 6.728, 22.153], [8.644, 4.309, 19.557], [5.308, 0.442, 18.1], [8.626, 5.867, 18.215], [5.211, 2.844, 23.627], [6.99, 8.418, 19.572], [3.461, 4.14, 23.257], [3.695, 8.761, 16.371], [1.712, 2.844, 23.629], [6.963, 9.391, 23.254], [10.462, 0.361, 21.868], [6.961, 2.89, 21.672], [7.032, 1.786, 17.908], [5.214, 8.096, 23.624], [5.211, 0.036, 23.679], [3.44, 9.874, 17.986], [3.46, 2.889, 21.672], [1.71, 6.023, 17.954], [3.462, 9.39, 23.254], [8.701, 9.572, 19.799], [6.959, 4.14, 23.257], [10.362, 3.023, 19.528], [5.227, 1.698, 19.966], [0.42, 4.534, 18.319], [3.462, 0.362, 21.865], [8.704, 1.747, 19.999], [8.71, 6.726, 22.155], [10.465, 8.141, 21.668], [9.014, 10.463, 16.171], [1.907, 2.967, 15.791], [10.462, 9.388, 23.256], [1.736, 2.251, 19.907], [3.463, 5.613, 21.868], [10.424, 7.191, 17.916], [3.206, 4.644, 18.371], [1.711, 6.726, 22.152], [7.062, 9.718, 17.851], [10.009, 2.139, 17.779], [5.258, 4.258, 19.806], [8.712, 8.095, 23.626], [8.711, 0.037, 23.684], [6.962, 3.095, 19.491], [10.469, 9.778, 18.006], [5.262, 9.54, 19.67], [10.463, 2.888, 21.675], [8.8, 0.458, 18.248], [0.035, 8.502, 19.601], [3.599, 2.968, 19.506], [1.734, 6.93, 19.888], [5.213, 1.477, 22.154], [3.463, 8.139, 21.67], [1.711, 5.286, 23.68], [5.211, 5.286, 23.681], [5.124, 5.719, 18.406], [1.712, 1.476, 22.156], [8.713, 2.846, 23.629], [6.78, 4.46, 17.828], [5.137, 10.217, 16.152], [8.708, 5.286, 23.683], [6.96, 5.612, 21.867], [1.712, 9.485, 20.04], [6.965, 8.141, 21.669], [1.711, 8.095, 23.623], [6.964, 0.364, 21.866], [1.713, 0.036, 23.682], [3.377, 8.551, 19.628], [10.461, 4.14, 23.258], [10.0, 5.16, 13.694], [5.084, 6.988, 20.019], [8.759, 7.028, 19.984], [8.714, 1.478, 22.158], [10.459, 5.612, 21.869], [1.915, 8.344, 15.609], [10.106, 7.93, 14.274], [7.308, 3.74, 15.995], [5.37, 7.693, 15.701], [8.614, 6.505, 14.68], [3.528, 7.281, 17.856], [0.145, 3.62, 16.296], [1.29, 5.641, 16.036], [7.369, 7.951, 13.55], [3.728, 3.298, 16.054], [8.988, 5.0, 16.373], [9.1, 9.011, 12.649], [4.159, 2.184, 17.678], [4.793, 6.296, 13.614], [0.373, 10.49, 11.726], [6.956, 9.254, 15.68], [1.271, 6.688, 14.349], [4.604, 5.258, 16.204], [10.257, 8.678, 16.308], [4.617, 1.346, 13.392]]}, "structure_after_r2SCAN": {"cell_angstrom": [10.5, 10.5, 29.0], "elements": "O O O O O O Si O O O O O Si Si O O Si O O Si O O Si Si O O O Si O Si Si O O O O O Si O O O Si O O Si Si Si O Si Si Si Si Si O O Si Si O O O O O Si O O Si O O O O O O O Hf O Hf Hf O Hf Hf Hf O Hf O O O O O O O Hf Hf O Hf Hf O O O O Hf O O O Hf O O O O Hf O O O O O Hf O O O Hf Hf Hf O Hf O O O Hf Hf O O O O O O O O O O Hf Hf O O O Hf O O O Sc O Sc O Sc O O Sc O Sc O O O Sc Sc O Sc O", "tags": "11011101000011110100001111110101011001101010001011111001111110011000000121112121222212212121211121221121211211122111211112222122112212222121112211111111111111111111", "positions_angstrom": [[6.554, 2.748, 12.029], [2.418, 9.729, 10.123], [5.738, 10.232, 6.429], [6.87, 7.177, 18.024], [2.371, 5.63, 13.043], [4.394, 0.685, 10.883], [6.43, 6.566, 7.657], [1.429, 8.011, 11.967], [1.25, 0.537, 7.542], [0.655, 1.933, 5.422], [3.642, 8.702, 6.867], [6.142, 5.999, 9.179], [5.476, 2.757, 13.253], [5.009, 6.62, 10.159], [10.064, 1.339, 9.212], [8.826, 2.602, 15.052], [0.728, 7.141, 8.058], [2.242, 1.793, 9.61], [9.621, 7.134, 5.512], [8.644, 1.46, 8.396], [10.139, 5.967, 7.816], [3.02, 0.403, 5.749], [3.855, 5.344, 12.604], [8.873, 1.031, 14.712], [8.497, 7.826, 16.131], [8.84, 1.471, 11.762], [0.46, 5.435, 11.179], [10.192, 4.405, 12.178], [0.461, 9.756, 5.316], [6.454, 8.594, 12.195], [0.999, 1.764, 8.579], [4.198, 5.528, 11.025], [2.16, 6.698, 7.406], [0.953, 7.4, 9.6], [5.868, 3.02, 14.806], [4.944, 6.432, 6.943], [1.363, 0.512, 5.926], [7.781, 2.371, 9.52], [7.694, 0.17, 14.023], [7.773, 0.113, 8.17], [3.302, 0.533, 9.7], [8.379, 9.39, 6.0], [6.916, 5.562, 14.808], [7.14, 9.61, 7.057], [4.124, 10.233, 6.806], [3.674, 7.267, 7.578], [4.286, 3.834, 13.006], [10.28, 2.947, 6.406], [0.364, 7.047, 11.04], [5.47, 6.263, 14.95], [1.763, 9.564, 11.594], [7.926, 2.669, 11.132], [0.477, 2.915, 12.242], [0.056, 8.493, 7.463], [9.87, 8.713, 6.01], [4.298, 0.154, 12.427], [7.477, 9.544, 11.439], [2.765, 10.171, 12.703], [5.198, 9.401, 12.851], [10.238, 0.806, 13.817], [8.755, 4.035, 11.466], [9.252, 5.818, 6.459], [8.962, 2.128, 6.944], [5.766, 7.567, 11.181], [10.353, 1.422, 12.311], [9.746, 4.379, 5.816], [3.961, 7.389, 9.173], [6.796, 8.162, 7.72], [7.65, 5.815, 6.865], [4.055, 0.388, 8.3], [0.745, 3.134, 7.722], [9.449, 7.633, 11.41], [5.296, 6.966, 21.939], [8.754, 4.538, 19.279], [5.393, 0.642, 17.887], [8.637, 6.162, 17.947], [5.295, 3.082, 23.413], [7.082, 8.666, 19.384], [3.545, 4.378, 23.043], [3.798, 8.923, 16.157], [1.796, 3.082, 23.415], [7.047, 9.629, 23.04], [10.546, 0.599, 21.654], [7.045, 3.128, 21.458], [7.138, 2.076, 17.631], [5.298, 8.334, 23.41], [5.295, 0.274, 23.465], [3.549, 10.07, 17.738], [3.544, 3.127, 21.458], [1.799, 6.213, 17.757], [3.546, 9.628, 23.04], [8.806, 9.805, 19.622], [7.043, 4.378, 23.042], [10.449, 3.234, 19.3], [5.337, 1.904, 19.737], [0.595, 4.684, 18.103], [3.546, 0.6, 21.651], [8.772, 1.974, 19.78], [8.794, 6.964, 21.94], [10.549, 8.378, 21.454], [9.046, 10.566, 16.007], [1.995, 3.129, 15.574], [10.546, 9.626, 23.042], [1.821, 2.453, 19.714], [3.547, 5.85, 21.653], [10.53, 7.383, 17.723], [3.283, 4.855, 18.239], [1.795, 6.964, 21.938], [7.166, 9.958, 17.683], [10.099, 2.33, 17.554], [5.342, 4.456, 19.63], [8.796, 8.333, 23.411], [8.795, 0.275, 23.47], [7.067, 3.343, 19.285], [10.552, 9.971, 17.798], [5.339, 9.766, 19.463], [10.546, 3.126, 21.46], [8.904, 0.667, 18.058], [0.134, 8.714, 19.398], [3.684, 3.161, 19.301], [1.819, 7.155, 19.679], [5.297, 1.715, 21.94], [3.547, 8.377, 21.456], [1.795, 5.524, 23.466], [5.295, 5.524, 23.467], [5.179, 5.915, 18.243], [1.795, 1.714, 21.942], [8.797, 3.083, 23.415], [6.843, 4.731, 17.657], [5.3, 10.34, 15.94], [8.792, 5.524, 23.469], [7.044, 5.85, 21.653], [1.807, 9.71, 19.806], [7.049, 8.379, 21.455], [1.795, 8.332, 23.409], [7.048, 0.602, 21.652], [1.796, 0.273, 23.468], [3.465, 8.761, 19.414], [10.544, 4.378, 23.044], [10.047, 5.166, 13.602], [5.131, 7.207, 19.827], [8.822, 7.254, 19.751], [8.798, 1.715, 21.943], [10.543, 5.85, 21.655], [2.008, 8.496, 15.412], [10.121, 8.036, 14.153], [7.394, 3.767, 15.94], [5.461, 7.795, 15.535], [8.686, 6.532, 14.552], [3.609, 7.475, 17.641], [0.264, 3.823, 16.082], [1.33, 5.821, 15.844], [7.38, 8.012, 13.455], [3.818, 3.436, 15.825], [9.053, 5.106, 16.207], [9.016, 9.185, 12.566], [4.229, 2.364, 17.47], [4.777, 6.356, 13.497], [0.429, 10.526, 11.619], [7.06, 9.321, 15.526], [1.357, 6.866, 14.172], [4.637, 5.382, 16.047], [10.346, 8.809, 16.135], [4.651, 1.377, 13.369]]}, "run_times": ["melt and quench of 2 cells with the learned potential PET-MAD, 64 runs (164 atoms): 3,988 to 5,623 s each on 4 vCPUs (AMD EPYC).", "r²SCAN relaxation, 127 runs (164 atoms): 100 to 1,087 s each on 16 vCPUs (AMD EPYC, Intel Xeon).", "HSE06 single point, 4 runs (164 atoms): 388 to 533 s each on 16 vCPUs (AMD EPYC)."]}